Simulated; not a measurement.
{"formula": "Ni(VO)2(PO4)2", "space_group": "P2_1/c", "property": "dielectric response", "method": {"name": "r²SCAN+U (U = 2.4 eV on Ni and 1 eV on V) finite displacements for the vibrations and the Born charges, by forces and Berry phases, and HSE06 perturbation theory for the electronic permittivity, at 0 K, in its magnetic order", "program": "dft", "known_error": "In our tests of this method on magnetic insulators in which HSE06 gave a value, most of them with a U, the electronic permittivity was typically 5% from the measured one (12 crystals, whose mean errors reached 10%), and the static one typically 7% (15, many measured at room temperature, whose mean errors reached 21%)."}, "notes": ["Perturbation theory here doesn't take r²SCAN with spin, so the electronic permittivity is HSE06's, on the same structure.", "The indices and the reflectance, at normal incidence, hold well below the gap and above the vibrations, and the polarisability is by Clausius and Mossotti's relation. A single permittivity is a mean over directions, and the single index and the reflectance follow from the mean electronic permittivity. The principal indices are listed lowest first, and the birefringence is their spread.", "Tensors have x along a and y in the plane of a and b, and a Born tensor is that of the atom at its site's listed position, with a row for each direction of the field. An element's sites are numbered in the structure's order.", "The listed frequencies are harmonic, at Γ and transverse, with each degenerate set given once. Stability away from Γ wasn't calculated.", "The remaining notes are on the crystal's structure and ground state.", "In our tests on oxides, the gap in r²SCAN with a U missed measured ones by 0.5 eV on average, and was about as often too wide as too narrow.", "r²SCAN+U can choose the wrong magnetic order, or give one to a crystal that really has none."], "structure": {"cell": {"a": 7.278, "b": 7.261, "c": 7.362, "beta": 120.01}, "sites": [["Ni", "2a", 0, 0, 0], ["V", "4e", 0.2596, 0.2226, 0.4589], ["P", "4e", 0.252, 0.6244, 0.2502], ["O", "4e", 0.0552, 0.7478, 0.6469], ["O", "4e", 0.2247, 0.0018, 0.9056], ["O", "4e", 0.231, 0.1576, 0.2307], ["O", "4e", 0.2651, 0.5081, 0.0861], ["O", "4e", 0.4429, 0.7493, 0.8626]], "relaxed_in": "r²SCAN+U (U = 2.4 eV on Ni and 1 eV on V)", "starting_structure": "a calculated one from the Materials Project"}, "values": {"static_permittivity": 8.74, "electronic_permittivity": 3.66, "ionic_permittivity": 5.08, "refractive_index": 1.91, "principal_refractive_indices": [1.856, 1.866, 2.014], "birefringence": 0.159, "reflectance_below_the_gap": 0.098, "electronic_polarisability_Å3_per_formula_unit": 18.9, "static_permittivity_tensor": [[8.16, 0, -0.08], [0, 7.68, 0], [-0.08, 0, 10.4]], "electronic_permittivity_tensor": [[3.49, 0, -0.05], [0, 3.44, 0], [-0.05, 0, 4.05]], "born_charges_e": [{"site": "Ni", "mean": 2.24, "tensor": [[2.01, 0.04, -0.31], [0.36, 2.41, -0.1], [0, 0.26, 2.28]]}, {"site": "V", "mean": 4.53, "tensor": [[4.19, 0.29, -0.08], [0.64, 3.77, 0.18], [-0.31, -0.12, 5.62]]}, {"site": "P", "mean": 4.61, "tensor": [[4.67, 0.37, 0.23], [-0.06, 4.65, 0.31], [0.41, 0.52, 4.5]]}, {"site": "O1", "mean": -2.06, "tensor": [[-2.59, -0.52, -0.73], [-0.56, -1.94, -0.55], [-0.87, -0.52, -1.64]]}, {"site": "O2", "mean": -1.97, "tensor": [[-1.81, 0.54, 0.62], [0.37, -2.47, -0.66], [0.56, -0.72, -1.64]]}, {"site": "O3", "mean": -1.98, "tensor": [[-1.22, -0.02, 0.84], [-0.07, -1.03, -0.48], [1.03, -0.57, -3.69]]}, {"site": "O4", "mean": -2.07, "tensor": [[-1.41, 0.66, 0.59], [0.7, -2.62, -1.19], [0.69, -1.41, -2.17]]}, {"site": "O5", "mean": -2.18, "tensor": [[-2.83, 0.88, -1.32], [0.97, -1.56, 0.73], [-1.5, 0.83, -2.13]]}], "infrared_active_frequencies_cm-1": [127, 143, 153, 154, 176, 192, 193, 219, 225, 232, 233, 265, 268, 284, 293, 303, 309, 318, 320, 346, 363, 364, 371, 386, 419, 420, 446, 463, 490, 527, 560, 604, 621, 627, 631, 798, 895, 953, 970, 989, 1027, 1064, 1069, 1141, 1167], "permittivity_that_each_adds": [0.02, 0.01, 0.01, 0.02, 0.28, 0.01, 0.17, 0.02, 0.19, 0.02, 0.01, 0.03, 0.01, 0.01, 0.01, 0.09, 0.01, 0.23, 0.23, 0.23, 0.02, 0.29, 0.37, 0.04, 0.45, 0.5, 0.1, 0.06, 0.1, 0.02, 0.0, 0.02, 0.0, 0.01, 0.02, 0.55, 0.02, 0.14, 0.15, 0.24, 0.0, 0.17, 0.11, 0.01, 0.07], "other_optical_frequencies_cm-1": [97, 123, 144, 154, 157, 191, 196, 207, 218, 233, 257, 259, 266, 284, 319, 319, 338, 348, 360, 378, 385, 401, 412, 419, 456, 474, 563, 570, 608, 619, 620, 644, 803, 896, 948, 972, 1011, 1036, 1068, 1076, 1089, 1150], "highest_polar_longitudinal_frequency_cm-1": 1239}, "ground_state": {"method": "r²SCAN+U", "program": "dft", "energy_above_hull_meV_per_atom": 0, "magnetic_order": "antiferromagnetic"}, "notes_on_the_results": {"notes": ["Of the 5.08 that the ions add to the mean permittivity, 0.55 comes from the vibration at 798 cm⁻¹ (kinetic energy 81% O and 17% V), 0.50 from that at 420 cm⁻¹ (73% O and 22% V) and 0.45 from that at 419 cm⁻¹ (56% V and 37% O). The lowest vibration that adds 0.1 or more is at 176 cm⁻¹ (58% O and 33% Ni), and adds 0.28. The polar vibrations' mean frequency, weighted by what each adds and taken over inverse squares, is 350 cm⁻¹. That leaves out those under 176 cm⁻¹, which together add only 0.06.", "The lowest optical vibration's kinetic energy is 91% O, and the highest one's 65% O and 35% P.", "The structure's symmetry forbids piezoelectricity.", "For comparison, the crystal was relaxed again and calculated wholly in PBEsol, with a U of 6.2 eV on Ni and 2.4 eV on V. Its volume there is the same. That gives a mean electronic permittivity of 4.31 and a static one of 9.90, with the lowest vibration at 95 cm⁻¹. That relaxation, and any run in PBEsol with phonons or Berry phases, count in this record's times, but not in its values."]}, "run_times": {"this_property": ["r²SCAN+U finite-difference Γ-point phonons with their ground state (60 atoms, 24 k-points, spin-polarised): 3.9 h on 16 vCPUs (AMD EPYC).", "r²SCAN+U single point with Berry-phase polarisation, 46 runs (60 atoms, 48 k-points, spin-polarised): 6.2 to 25 min each on 16 vCPUs (AMD EPYC), summing to 11 h.", "HSE06 single point (60 atoms, 8 k-points, spin-polarised): 24 min on 16 vCPUs (AMD EPYC).", "HSE06 DFPT permittivity and Born charges with their ground state (60 atoms, 8 k-points, spin-polarised): 81 min on 32 vCPUs (AMD EPYC).", "PBEsol+U single point, 3 runs (60 atoms, spin-polarised): from 14 s (18 k-points) to 28 s (60 k-points) on 16 vCPUs (AMD EPYC), summing to 57 s.", "PBEsol+U search for the lowest filling of the orbitals (60 atoms, 4 k-points, spin-polarised, light settings): 2.0 min on 4 vCPUs (AMD EPYC).", "PBEsol+U relaxation (60 atoms, 18 k-points, spin-polarised, 7 steps): 32 s on 16 vCPUs (AMD EPYC).", "PBEsol+U single point with band energies, 3 runs (60 atoms, 60 k-points, spin-polarised): from 77 s (bands at 51 k-points) to 1.9 min (bands at 68 k-points) on 16 vCPUs (AMD EPYC), summing to 4.7 min.", "PBEsol+U DFPT Γ-point phonons, permittivity and Born charges with their ground state (60 atoms, 24 k-points, 32-point k-mesh for the field's response in a reduced basis, spin-polarised): 3.0 h on 32 vCPUs (AMD EPYC).", "Together these used 386 vCPU-hours."]}}